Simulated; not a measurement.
{"step": "Al(N(CH3)2)* → Al* + N(CH3)2*", "face": "Al₃Sc(111)", "about": "Part of a network of reactions for the thermal atomic layer deposition of Al3Sc on itself. The slab was cut from the crystal at rev-vdW-DF2's lattice (a = 4.094 Å), and is 7.3 Å thick, with its lowest 50% of atoms held and Al and Sc outermost. In rev-vdW-DF2 it had the lowest surface energy of 9 endings of 5 low-index faces that aren't polar, each in its smallest cell, at chemical potentials midway between those of the film's equilibria with its two neighbouring solids. In rev-vdW-DF2's tests of this slab with Cl, CO and an adatom, a finer k-mesh than the energies' moved an energy of adsorption by up to 0.03 eV (2.3%), a wider cell (where the site was the same) by 0.04 eV (2.8%), and more held layers by 0.11 eV (7.6%), where the percentages are of those energies' mean size.", "method": "Plane-wave PAW DFT in our DFT code. rev-vdW-DF2 made the structures and vibrations, from starts that learned potentials proposed, and r²SCAN+rVV10, optB88-vdW and RPBE are single points on those structures. optB88-vdW is close kin to rev-vdW-DF2, so their agreement shows little, and RPBE has no dispersion, so it binds large fragments too weakly. A star marks what is adsorbed. Each fragment is alone in its cell on a clean face, where a film that grows is crowded and rough. Energies are electronic, with no zero-point energy unless they say so. The slab is Al48Sc16, with its lowest 32 atoms held, in a cell of 1.16 nm² by 25 Å, with a dipole correction. Its k-mesh is 2×2 shifted for structures and 3×3 shifted for energies, which are extrapolated from a Gaussian smearing of 0.2 eV. Each energy had a search for lower electronic states. rev-vdW-DF2's also tested for a magnet, and the other methods have spin only where it found one. Wavenumbers are with the slab held still, so by the reduced mass the stretch of a bond to one of its atoms is too low, by up to about half where that atom is much the lighter. Reactants and products are each at their lowest found, and apart, from runs that aren't among those timed here. Atoms count as bonded within 1.22 times the sum of their covalent radii plus 0.1 Å, and hollows of different stacking aren't told apart.", "search": "The learned potential PET-MAD began 18 scans and 40 guesses with the bonds half made, and refined the lowest, which it also tried at 24 other places. Another learned potential climbed from 32 copies of the lowest tops. DFT tried 3 of the lowest paths, and a lower one may exist. Moves between sites and conformers are taken to be faster than the step. One calculator jumped between all these structures, which is the likely cause of any warning on its trajectory's energy.", "known_errors": ["Against 15 barriers of small molecules on Ru, Rh, Ir and NiAl, derived from measurements (three are those of functionals that match molecular beams, one of them RPBE), the mean absolute error was 0.41 eV (46% of the mean size) in rev-vdW-DF2, 0.50 (55%) in r²SCAN+rVV10, 0.35 (39%) in optB88-vdW and 0.16 (18%) in RPBE. On average rev-vdW-DF2 put the 7 from the gas 0.56 eV (77%) too low, the 5 splittings on the surface 0.29 eV (31%) too low and the 3 recombinations 0.28 eV (22%) too high. In rev-vdW-DF2, 29 differences between them of over 0.2 eV (0.87 on average) were 58% off, and 86% had the right sign. So rev-vdW-DF2 missed our pass mark (0.2 eV and 25%, with differences under 50% off and 85% right in sign). RPBE met it. Trends between faces are barely tested. No measured case had a halogen, a precursor or a large ligand, or was on Mo or a silicide.", "In all 26 whole reactions that were checked against tabulated enthalpies (of metal halides, carbonyls and RuO₄), all four methods put the way from the gaseous precursor to the film too far uphill, by a mean 1.6 to 1.9 eV a molecule (47% to 57% of the mean size). Their spread doesn't show this error, and how it's shared among the steps is unknown.", "A random 162 steps were searched again on PET-MAD alone, about three times as hard and from another seed. In rev-vdW-DF2 its top was over 0.1 eV lower (about 14% of a typical barrier) in 24, and that much higher in 11. Only 10 of the lower ones were converged saddles that lead to the products, and those were at most 0.5 eV lower.", "As a test of the program alone, VASP made r²SCAN+rVV10 single points on the same structures for 1099 steps of smaller fragments without spin. Its barriers differed from our DFT code's by a mean 0.004 eV (0.6% of their mean size), and by at most 0.03."], "outcome": "The top is a saddle that was converged on DFT's forces, with a negative curvature along its mode. DFT relaxations from its two sides gave the structures before and after it. Those could stop at 0.05 eV/Å, so either may be a shelf and no true minimum.", "top_above_the_reactants_eV": {"rev-vdW-DF2": 0.49, "r²SCAN+rVV10": 0.71, "optB88-vdW": 0.46, "RPBE": 0.86, "range": "0.40 eV, 63% of their mean size (0.25 eV without RPBE)"}, "reaction_energy_eV": {"rev-vdW-DF2": 0.0, "r²SCAN+rVV10": 0.07, "optB88-vdW": -0.01, "RPBE": 0.49, "range": "0.50 eV, 351% of their mean size (0.08 eV without RPBE)", "signs": "too near zero to tell"}, "rates": {"about": "By transition-state theory, at kT/h over the highest in free energy of the top and the two sides, with no tunnelling, diffusion or count of equivalent paths. Where two fragments meet, a constant is per site, and is to be multiplied by both coverages. The adsorbate's atoms vibrate harmonically on a rigid slab, with imaginary modes and those under 50 cm⁻¹ raised to that, which understates the entropy of what is loosely bound.", "°C": [200, 300, 400], "forward": {"rev-vdW-DF2_zero_point_change_to_the_top_eV": -0.04, "rev-vdW-DF2_prefactor_over_the_top_at_300_°C_per_s": "1.6e+12", "log10_rate_constant_per_s": {"rev-vdW-DF2": [7.4, 8.3, 8.9], "r²SCAN+rVV10": [5.1, 6.4, 7.3], "optB88-vdW": [7.7, 8.5, 9.1], "RPBE": [3.5, 5.0, 6.1], "range": [4.2, 3.5, 3.0], "range_without_RPBE": [2.6, 2.1, 1.8]}}, "backward": {"rev-vdW-DF2_zero_point_change_to_the_top_eV": -0.03, "rev-vdW-DF2_prefactor_over_the_top_at_300_°C_per_s": "2.7e+13", "log10_rate_constant_per_s": {"rev-vdW-DF2": [8.6, 9.4, 10.1], "r²SCAN+rVV10": [6.9, 8.1, 8.9], "optB88-vdW": [8.7, 9.5, 10.2], "RPBE": [9.8, 10.5, 11.0], "range": [2.9, 2.4, 2.1], "range_without_RPBE": [1.8, 1.4, 1.3]}}}, "in_rev-vdW-DF2": {"apart": {"Al(N(CH3)2)*": "Al to 3 Al", "Al*": "Al to 3 Al", "N(CH3)2*": "N to 1 Al and 1 Sc"}, "along_the_path": {"before": {"eV_against_the_top_on_the_structures_mesh": -0.51, "parting_Al1–N6_Å": 1.92, "bonded": "Al to 3 Al and 1 Sc; N to 1 Sc"}, "top": {"eV_against_the_top_on_the_structures_mesh": 0.0, "parting_Al1–N6_Å": 2.82, "bonded": "Al to 3 Al and 1 Sc; N to 1 Sc"}, "after": {"eV_against_the_top_on_the_structures_mesh": -0.47, "parting_Al1–N6_Å": 4.82, "bonded": "Al to 3 Al; N to 1 Al and 1 Sc"}}, "at_the_top": {"bonds_to_the_slab_Å": {"Al1–Al(s)": [2.6, 2.61, 2.77], "Al1–Sc(s)": [3.24], "N6–Sc(s)": [2.08]}, "own_bonds_Å": {"C2–N6": 1.46, "N6–C7": 1.46}, "bader_charge_e": -0.37, "bader_charges_e": {"Al1": 0.21, "C2": 0.33, "N6": -1.16, "C7": 0.32}, "work_function_eV": {"clean": 4.43, "with_it": 4.16}, "d_band_centre_of_the_bonded_atoms_when_clean_eV": 1.95, "largest_move_of_a_slab_atom_Å": 0.49, "wavenumbers_cm-1": "123i 43 78 85 151 156 190 206 218 239 294 470 910 1024 1051 1096 1112 1200 1378 1398 1406 1420 1426 1443 2844 2845 2883 2890 2962 2971", "structure_Å": "Al1 0.00 0.00 1.73; C2 -1.35 2.75 3.18; H3 -1.51 3.74 3.64; H4 -1.27 2.01 4.01; H5 -2.24 2.50 2.58; N6 -0.15 2.75 2.35; C7 1.02 2.98 3.19; H8 1.95 2.97 2.59; H9 1.12 2.21 3.98; H10 0.96 3.97 3.69; Sc(s) -0.02 2.90 0.28; Al(s) -0.01 -2.15 -0.02; Al(s) -1.68 0.55 -0.19; Al(s) 1.66 0.57 -0.19"}}, "run_times": ["a search for a fragment's poses with the learned potential PET-MAD (74 atoms): 579 s on 16 vCPUs (AMD EPYC).", "a search for a step's saddles with the learned potential PET-MAD (74 atoms): 1,525 s on 16 vCPUs (AMD EPYC).", "rev-vdW-DF2 search for a saddle and its ends in our DFT code, with the learned potential PET-MAD choosing the steps, 2 runs (74 atoms): 384 to 437 s each on 16 vCPUs (AMD EPYC).", "rev-vdW-DF2 relaxation of a slab in our DFT code (64 atoms): 17 s on 16 vCPUs (AMD EPYC).", "rev-vdW-DF2 single point on a slab in our DFT code, with a search for lower electronic states, 3 runs (64 to 74 atoms): 14 to 174 s each on 16 vCPUs (AMD EPYC).", "r²SCAN+rVV10 single point on a slab in our DFT code, with a search for lower electronic states, 2 runs (64 to 74 atoms): 59 to 80 s each on 16 vCPUs (AMD EPYC).", "optB88-vdW single point on a slab in our DFT code, with a search for lower electronic states, 2 runs (64 to 74 atoms): 23 to 26 s each on 16 vCPUs (AMD EPYC).", "RPBE single point on a slab in our DFT code, with a search for lower electronic states, 2 runs (64 to 74 atoms): 12 to 30 s each on 16 vCPUs (AMD EPYC).", "searches for saddles and their ends with a learned potential, and not DFT (74 atoms): 40 s on one shared H100.", "rev-vdW-DF2 force constants of an adsorbate by finite differences in our DFT code, 2 runs (74 atoms): 224 to 227 s each on 16 vCPUs (AMD EPYC)."]}